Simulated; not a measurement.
{"formula": "La2PdAu3Ge4", "space_group": "P4mm", "property": "surface energy and work function", "of": {"face": "(1 1 2)", "terminations": ["PdGe, with La2Au2Ge2 at 0.68 Å beneath it as cut", "Au, with Ge at 0.09 Å beneath it as cut"]}, "method": {"name": "r²SCAN on a slab", "program": "dft", "known_error": "In our r²SCAN tests, work functions were 0.2 eV too low on average and up to 0.7 (37 faces of 16 crystals), and five elements' mean surface energies within 21% of measurement; compounds' are untested."}, "notes": ["The surface stress is rough: in our test on one face of a metal, it went from 0.8 to 1.9 N/m with the mesh and the thickness.", "The cut breaks 10.5 La–Ge (3.34 to 3.43 Å), 7.8 Au–Ge (2.62 to 2.67 Å), 7.8 La–Au (3.38 to 3.47 Å), 2.6 Au–Au (3.15 Å), 2.6 La–Pd (3.43 Å) and 2.6 Pd–Ge (2.51 Å) bonds per nm², for the two new faces together.", "The slab's two sides differ, so its energy and stress are their means, and any pair of numbers is in the order of the terminations.", "The slab is bare and stoichiometric. A learned potential (PET-OMat) chose its cut and starting positions, from which r²SCAN relaxed it, with its middle held. A reconstruction may have been missed, and no other thickness was tried.", "The values leave out spin–orbit coupling."], "structure": {"cell": {"a": 4.459, "c": 10.365}, "sites": [["La", "1a", 0, 0, 0], ["La", "1b", 0.5, 0.5, 0.4947], ["Pd", "1a", 0, 0, 0.3634], ["Au", "1b", 0.5, 0.5, 0.1179], ["Au", "2c", 0.5, 0, 0.743], ["Ge", "1a", 0, 0, 0.6016], ["Ge", "1b", 0.5, 0.5, 0.8771], ["Ge", "2c", 0.5, 0, 0.2515]], "relaxed_in": "r²SCAN", "starting_structure": "a calculated one, made by putting other elements into a structure from the Materials Project or the Crystallography Open Database and relaxing it with the learned potential PET-OMat", "slab": {"atoms": 40, "thickness_A": 10.8, "surface_cell": {"a": 6.31, "b": 12.13, "gamma": 90.0}}}, "values": {"mean_surface_energy_J_per_m2": 0.96, "work_function_eV": [4.1, 4.01], "mean_tensile_surface_stress_averaged_over_directions_N_per_m": 1.5, "outer_atoms_move_out_from_slab_middle_A": [{"Pd": -0.47, "Ge": 0.16}, {"Au": -0.31}]}, "ground_state": {"method": "r²SCAN", "program": "dft", "energy_above_hull_meV_per_atom": 0, "magnetic_order": "none"}, "notes_on_the_results": {"notes": ["Another cut of this face gives 1.02 J/m², as the mean of its two sides."]}, "run_times": {"this_property": ["The learned potential PET-OMat, first guess at the structure, which DFT may not use (10 atoms): 8 s on 4 vCPUs (AMD EPYC).", "The learned potential PET-OMat, screening and relaxations of candidate slabs, 3 runs (at most 112 atoms): from 33 s (1 face) to 4.7 min (13 faces) on 16 vCPUs (AMD EPYC), summing to 6.0 min.", "r²SCAN relaxation in a fixed cell, 5 runs (cell with vacuum): from 40 s (20 atoms, 81 k-points, 5 steps) to 8.1 min (80 atoms, 9 k-points, 6 steps) on 16 vCPUs (Intel Xeon), summing to 14 min.", "r²SCAN single point, 10 runs: from 25 s (10 atoms, 1,183 k-points) to 3.7 min (80 atoms, 25 k-points, cell with vacuum) on 16 vCPUs (Intel Xeon), summing to 15 min.", "Together these used 9.3 vCPU-hours.", "These runs were for 5 cuts of its faces together."]}}